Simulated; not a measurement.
{"formula": "In2AsP", "space_group": "R3m", "property": "Seebeck coefficient against doping and temperature", "of": {"carriers": "electrons"}, "method": {"name": "Boltzmann equation at a constant relaxation time, on HSE06's bands with spin–orbit coupling, as our own script fitted them to its levels and r²SCAN's", "program": "The DFT code and BoltzTraP2 26.3.1", "known_error": "In our tests on 16 doped crystals with gaps under 1 eV in r²SCAN, it missed 66 measured coefficients by 20 μV/K in the median, and nine in ten by under 70."}, "notes": ["BoltzTraP2 interpolated the bands from 209 k-points that symmetry leaves distinct, and misses further points near the edges by about 1 meV.", "Each mass is that of one parabolic band with as many electrons and the same conductivity or Seebeck coefficient.", "The values without an axis are for grains of all orientations side by side.", "While one sign of carrier conducts, the coefficient depends on how the relaxation time changes with energy, and not on its length. The second set of values has scattering in proportion to the density of states, which in doped crystals missed measurements by more, nearly always falling short, and sometimes had the wrong sign.", "The highest power factor is sought among the dopings of 10¹⁷ to 10²¹ per cm³ that give the coefficient the carriers' own sign, and leave the Fermi level within 0.5 eV of the gap.", "Doping only moves the Fermi level in the static crystal's bands, which is crude at 10²¹ per cm³. Phonon drag and polarons are left out, and whether the crystal can be so doped or so heated isn't calculated."], "caution": "Some of these results are doubtful; see the notes after them.", "values": {"net_doping_per_cm3": [1e+18, 1e+19, 1e+20, 1e+21], "seebeck_coefficient_microvolt_per_K": {"300 K": [-144, -44, null, null], "600 K": [-229, -87, null, null], "900 K": [-285, -126, null, null]}, "seebeck_coefficient_with_scattering_by_density_of_states_microvolt_per_K": {"300 K": [-95, -13, null, null], "600 K": [-166, -33, null, null], "900 K": [-215, -58, null, null]}, "seebeck_coefficient_by_axis_microvolt_per_K": {"a": {"300 K": [-144, -44, null, null], "600 K": [-229, -87, null, null], "900 K": [-284, -126, null, null]}, "c": {"300 K": [-144, -44, null, null], "600 K": [-229, -87, null, null], "900 K": [-285, -126, null, null]}}, "conductivity_over_relaxation_time_1e18_per_ohm_m_s": {"300 K": [0.43, 3.1, null, null], "600 K": [0.38, 3.0, null, null], "900 K": [0.34, 2.8, null, null]}, "conductivity_over_relaxation_time_by_axis_1e18_per_ohm_m_s": {"a": {"300 K": [0.44, 3.2, null, null], "600 K": [0.39, 3.0, null, null], "900 K": [0.35, 2.8, null, null]}, "c": {"300 K": [0.42, 3.1, null, null], "600 K": [0.37, 2.9, null, null], "900 K": [0.33, 2.7, null, null]}}, "undoped_seebeck_coefficient_microvolt_per_K": {"600 K": -472, "900 K": -306}, "undoped_seebeck_coefficient_with_scattering_by_density_of_states_microvolt_per_K": {"600 K": -616, "900 K": -401}, "undoped_seebeck_coefficient_by_axis_microvolt_per_K": {"a": {"600 K": -432, "900 K": -283}, "c": {"600 K": -561, "900 K": -360}}, "undoped_conductivity_over_relaxation_time_1e18_per_ohm_m_s": {"600 K": 0.0019, "900 K": 0.042}, "undoped_conductivity_over_relaxation_time_by_axis_1e18_per_ohm_m_s": {"a": {"600 K": 0.002, "900 K": 0.043}, "c": {"600 K": 0.0018, "900 K": 0.038}}, "undoped_carriers_of_each_sign_per_cm3": {"600 K": 4200000000000000.0, "900 K": 1e+17}, "fermi_level_above_the_conduction_band_bottom_eV": {"300 K": [0.05, 0.24, null, null], "600 K": [0.01, 0.22, null, null], "900 K": [-0.05, 0.2, null, null]}, "conductivity_mass_in_electron_masses": {"300 K": [0.065, 0.09, null, null], "600 K": [0.074, 0.094, null, null], "900 K": [0.083, 0.1, null, null]}, "seebeck_mass_in_electron_masses": {"300 K": [0.057, 0.069, null, null], "600 K": [0.061, 0.071, null, null], "900 K": [0.066, 0.074, null, null]}, "highest_power_factor_over_relaxation_time_1e10_W_per_m_K2_s": {"300 K": 0.89, "600 K": 2.4, "900 K": 4.5}, "doping_at_that_power_factor_per_cm3": {"300 K": 1e+18, "600 K": 4e+18, "900 K": 9e+18}, "seebeck_coefficient_at_that_power_factor_microvolt_per_K": {"300 K": -136, "600 K": -136, "900 K": -130}, "gap_of_these_bands_eV": 0.74}, "structure": {"cell": {"a": 4.23, "c": 20.728}, "sites": [["In", "3a", 0, 0, 0], ["In", "3a", 0, 0, 0.4955], ["As", "3a", 0, 0, 0.6224], ["P", "3a", 0, 0, 0.1231]], "relaxed_in": "r²SCAN+rVV10", "starting_structure": "a calculated one from the Alexandria database"}, "ground_state": {"method": "r²SCAN+rVV10", "program": "dft", "energy_above_hull_meV_per_atom": 6, "magnetic_order": "none"}, "notes_on_the_results": {"notes": ["The bands are r²SCAN's, corrected by a fit to HSE06's own levels at 58 k-points. Near the edges the fit misses a point that is left out of it by about 1 meV, on average.", "The bands have a gap of 0.74 eV, against a gap of 0.46 eV in r²SCAN with spin–orbit coupling.", "Within 0.3 eV of their bottom, the conduction bands have minima at Γ (one valley).", "The undoped values hang on the gap, and the coefficient above all on the assumption that electrons and holes have the same relaxation time. At 600 K they hold only for a perfect crystal, since a real one's defects can outnumber so few carriers. At 300 K the gap is too wide for the sums to give them.", "A null Seebeck coefficient at one doping is where the Fermi level would lie over 0.5 eV beyond the gap, which wasn't calculated.", "The remaining notes are on the crystal's structure and ground state.", "At its size, the gap in r²SCAN+rVV10 is typically 20 to 40% too narrow, by our tests, and can be under half the real one."]}, "run_times": {"this_property": ["r²SCAN single point, 2 runs (4 atoms): 6 s (108 k-points) and 7 s (392 k-points) on 4 vCPUs (AMD EPYC).", "r²SCAN single point with band energies, 4 runs (4 atoms, 242 k-points): from 6 s (bands at 19 k-points) to 13 s (bands at 150 k-points) on 4 vCPUs (AMD EPYC), summing to 31 s.", "r²SCAN+SOC single point with band energies, 5 runs (4 atoms, 196 k-points): from 14 s (bands at 10 k-points) to 18 s (bands at 48 k-points) on 4 vCPUs (AMD EPYC), summing to 76 s.", "r²SCAN+SOC single point with band energies, 2 runs (4 atoms, 196 k-points): 10 s (bands at 68 k-points) and 10 s (bands at 85 k-points) on 16 vCPUs (AMD EPYC).", "Gaussian-process model of a hybrid's correction to the bands, 3 runs: 2 s each on 4 vCPUs (AMD EPYC), summing to 6 s.", "HSE06+SOC single point with band energies, 2 runs (4 atoms, 64 k-points, light settings): 51 s (bands at 20 k-points) and 69 s (bands at 28 k-points) on 16 vCPUs (AMD EPYC).", "BoltzTraP2, band interpolation and Boltzmann transport (4 atoms, 12 bands, 209 irreducible k-points): 21 s on 4 vCPUs (AMD EPYC).", "BoltzTraP2, band interpolation and search for valleys (4 atoms, 12 bands, 209 irreducible k-points): 22 s on 4 vCPUs (AMD EPYC).", "Together these used 49 vCPU-minutes."]}}